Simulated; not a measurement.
{"formula": "TaV3Te8", "space_group": "P-6m2", "property": "Bader charges", "method": {"name": "r²SCAN+rVV10, with Bader's analysis of the density", "program": "our DFT code", "known_error": "In our tests on over 100 crystals, our DFT code's and VASP's mean charges of an element differed by 0.01 e in the median, and by about 0.3 e at most, in perchlorates, where our DFT code's match a calculation with all the electrons."}, "notes": ["Sites are numbered by element in the order of the structure's list, and are given only where an element's atoms differ by 0.05 e or more.", "A Bader charge is not an oxidation state: in a salt it's usually smaller, and in an alloy it also counts how the atoms share the space.", "Our own script averages the atoms' charges, and gives any maximum of the density on a bond between two like atoms of a non-metal or metalloid to those atoms.", "Electrons between the atoms, as in an electride, count as an atom's unless the density has a maximum there.", "The values leave out spin–orbit coupling.", "The remaining notes are on the crystal's structure and ground state.", "r²SCAN+rVV10 can give a metal moments that are too large, or that the real one lacks, and can choose the wrong order."], "caution": "The crystal's structure or ground state is in some doubt; see the notes after the results.", "structure": {"cell": {"a": 3.65, "c": 27.404}, "sites": [["Ta", "1a", 0, 0, 0], ["V", "1d", "1/3", "2/3", 0.5], ["V", "2g", 0, 0, 0.2522], ["Te", "2g", 0, 0, 0.4374], ["Te", "2h", "1/3", "2/3", 0.0667], ["Te", "2i", "2/3", "1/3", 0.1899], ["Te", "2i", "2/3", "1/3", 0.3149]], "relaxed_in": "r²SCAN+rVV10", "starting_structure": "a calculated one, made by putting other elements into a structure from the Materials Project or the Crystallography Open Database and relaxing it with the learned potential PET-OMat"}, "values": {"mean_charges_e": {"Ta": 1.28, "V": 1.13, "Te": -0.58}, "charges_of_unlike_sites_e": {"Te1": -0.56, "Te2": -0.64, "Te3": -0.56, "Te4": -0.56}, "mean_basin_volumes_Å3": {"Ta": 16.0, "V": 11.7, "Te": 33.1}}, "ground_state": {"method": "r²SCAN+rVV10", "program": "our DFT code", "energy_above_hull_meV_per_atom": 111, "magnetic_order": "ferrimagnetic", "kind_of_order_is_decided_in_this_method": false}, "notes_on_the_results": {"notes": ["The remaining notes are on the crystal's structure and ground state.", "Another structure of this formula, one from Alexandria in space group C2, lies 37 meV per atom below the crystal.", "The magnetic order is undecided, since the lowest states are too close to rank with confidence.", "Spin–orbit coupling takes the ground state's density of states at the Fermi level from 0.30 to 0.42 per eV per atom."]}, "run_times": {"this_property": ["Our DFT code, r²SCAN+rVV10 single point with Bader charges (12 atoms, 392 k-points, spin-polarised): 81 s on 16 vCPUs (AMD EPYC)."]}}